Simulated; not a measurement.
{"formula": "Cs2NiVS4", "space_group": "C2/c", "property": "magnetic ordering temperature, exchange couplings and magnons", "method": {"name": "r²SCAN+rVV10 fit to collinear orders' energies, with a classical Monte Carlo", "program": "The DFT code and UppASD 6.0.2", "known_error": "On insulators in our tests, it came within a quarter of the measured ordering temperature for 8 of 17, and was mostly too high."}, "notes": ["These values belong to the calculated collinear order, which may well not be the real one, and another order would have others.", "The couplings are from the energies of collinear orders, with the relaxed crystal held. 22 runs were made, in cells of up to 64 atoms. The k-meshes have 12 to 24 points.", "The model leaves out anisotropy, which can hold a collinear order against a small gain.", "The Curie–Weiss temperature is much rougher than an ordering temperature, and can have the wrong sign where couplings compete.", "A coupling's neighbours are the number of such pairs that an atom of its first site has, on average.", "With the same couplings, quantum spins S would have mean-field and Curie–Weiss temperatures (S + 1)/S times as large as these classical ones.", "For Cr, Mn, Fe and Ni, r²SCAN's couplings are about 1.2 to 2.2 times too strong (judging by Alaei et al., arXiv:2504.15764). Classical spins order too low, which partly hides that in the temperature.", "The remaining notes are on the crystal's structure and ground state.", "r²SCAN's large moments can open a gap in a chalcogenide or pnictide of Fe, Co or Ni that is really a metal, as FeSe is, though a real gap may also be over twice as wide.", "r²SCAN+rVV10 can choose the wrong magnetic order, or give one to a crystal that really has none."], "caution": "Some of these results are doubtful; see the notes after them.", "values": {"neel_temperature_K": null, "mean_field_temperature_K": null, "curie_weiss_temperature_K": -14, "model_keeps_the_order": false, "magnon_bandwidth_meV": null, "mean_spins_with_what_they_induce_μB": {"Ni": 1.0}, "chief_couplings": [{"pair": "Ni–Ni", "distance_Å": 5.37, "neighbours": 2, "spins": "opposed", "J_meV": -1.49}, {"pair": "Ni–Ni", "distance_Å": 6.88, "neighbours": 2, "spins": "half opposed", "J_meV": -0.25}, {"pair": "Ni–Ni", "distance_Å": 7.33, "neighbours": 4, "spins": "half opposed", "J_meV": 0.04}, {"pair": "Ni–Ni", "distance_Å": 7.56, "neighbours": 2, "spins": "parallel", "J_meV": -0.14}, {"pair": "Ni–Ni", "distance_Å": 7.59, "neighbours": 2, "spins": "opposed", "J_meV": -0.11}, {"pair": "Ni–Ni", "distance_Å": 8.7, "neighbours": 1, "spins": "opposed", "J_meV": 0.16}, {"pair": "Ni–Ni", "distance_Å": 8.7, "neighbours": 1, "spins": "parallel", "J_meV": -0.01}, {"pair": "Ni–Ni", "distance_Å": 8.75, "neighbours": 1, "spins": "parallel", "J_meV": 0.12}, {"pair": "Ni–Ni", "distance_Å": 8.75, "neighbours": 1, "spins": "opposed", "J_meV": -0.06}]}, "structure": {"cell": {"a": 13.649, "b": 5.372, "c": 13.752, "beta": 117.78}, "sites": [["Cs", "8f", 0.164, 0.2413, 0.0816], ["Ni", "4e", 0, 0.0043, 0.25], ["V", "4e", 0, 0.4955, 0.25], ["S", "8f", 0.0767, 0.2597, 0.6788], ["S", "8f", 0.1227, 0.2597, 0.3748]], "relaxed_in": "r²SCAN+rVV10", "starting_structure": "a calculated one from the Alexandria database"}, "ground_state": {"method": "r²SCAN+rVV10", "program": "dft", "energy_above_hull_meV_per_atom": 0, "magnetic_order": "antiferromagnetic"}, "notes_on_the_results": {"notes": ["They are fitted to E = −Σ J e·e over pairs of unit vectors, so a positive J favours parallel spins. There are 13 couplings, out to 8.8 Å, which take in those of longer bonds. The fit misses the energies by 0.00 meV per spin, where those energies span 3.7 meV per spin. One of the orders lies 0.39 meV per spin below the calculated order.", "All of one atom's couplings add up to: Ni +2.92 meV. In such a sum each counts as positive where it favours this order. In the model, parallel spins lie 3.3 meV per spin above this order, with the structure held.", "Cooled in UppASD, the model ends in a spiral or canted state, 0.40 meV per spin below this order. That gain is 21.6% of the cooled state's energy. In that state the Ni–Ni pairs at 6.88 Å that are parallel in this order have a mean cosine of −1.00, and the Ni–Ni pairs at 8.70 Å that are opposed in this order have a mean cosine of +0.99.", "In a classical Monte Carlo (UppASD) the cooled state orders at 5.7 K, against 14 K in mean field. Since that state isn't the collinear order that was calculated, neither of its temperatures is given as a value. In one direction its order has next to no stiffness, since its layers or chains are hardly coupled or since couplings cancel, and a lone layer or chain of such spins never quite orders. So the Monte Carlo's figure is only an estimate: the temperature at which the order spreads across the finite sample that was simulated, or across one of its layers. Whether and where the real crystal orders would depend on its anisotropy and on quantum fluctuations, which are left out.", "The remaining notes are on the crystal's structure and ground state.", "The crystal's relaxation began in space group Fddd with 16 atoms in the primitive cell, and didn't keep that symmetry."]}, "run_times": {"this_property": ["r²SCAN+rVV10 single point, 22 runs (spin-polarised): from 22 s to 1.9 min (both of those: 64 atoms, 12 k-points) on 16 vCPUs, summing to 24 min.", "UppASD, classical Heisenberg Monte Carlo temperature scan with the model's ground state (4 spins and 32 couplings per cell, supercells of some thousands of spins): 96 s on 16 vCPUs (AMD EPYC).", "Together these used 6.7 vCPU-hours."]}}